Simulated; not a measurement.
{"formula": "LaNi2Ga", "space_group": "R-3m", "property": "optical response and colour of a metal", "method": {"name": "r²SCAN", "program": "dft", "known_error": "In our tests on 21 metals, its reflectance near 633 nm missed the measured one by 4 percentage points in the median, but by 19 to 28 in copper, TiN and AuAl₂, and in an earlier test by 38 in VN."}, "notes": ["The spectrum is that of independent particles, without local fields or spin–orbit coupling. The free electrons' damping isn't calculated, but taken as 0.1 eV. The transitions between bands are smeared by 0.1 eV, and their lifetimes, which would smooth peaks and dips, are left out.", "A reflectance is a flat surface's at normal incidence, and the colour is that of its mirror reflection in daylight. They and ε are means over polarisations. The film is free-standing and has that mean ε, and the sunlight is AM1.5G. The sphere is far smaller than the wavelength, and a value for a range is a mean over photon energy.", "r²SCAN misplaces the f levels of La, so the transitions from or to them are unreliable.", "The lowest plasmon is taken as the first energy at which ε₁ rises through zero with an ε₂ under 2, or under 5 if that zero is sharp. The strongest peak of energy loss can lie far higher. Over 8 eV ε₁ often grazes zero, so the plasmon can be many eV wide, and another zero could have counted. Its energy hasn't been tested against measurement."], "values": {"unscreened_plasma_energy_of_free_electrons_eV": 4.84, "least_unscreened_plasma_energy_over_polarisations_eV": 3.77, "polarisation_of_plasmon_and_onset": "across c", "lowest_plasmon_eV": 12.66, "interband_onset_eV": null, "reflectance_percent": {"450 nm": 52, "550 nm": 54, "633 nm": 57, "650 nm": 57}, "permittivity_at_633_nm": {"ε1": -4.4, "ε2": 17}, "interband_ε2": {"0.5 eV": 40, "0.75 eV": 27, "1 eV": 24, "1.25 eV": 22, "1.5 eV": 22, "2 eV": 16, "3 eV": 11, "5 eV": 5.7}, "plasmonic_quality_−ε1/ε2_at_633_nm": 0.26, "colour_CIELAB": {"L*": 79, "a*": 2, "b*": 3, "C*": 3}, "sunlight_absorbed_by_an_opaque_piece_percent": 40, "daylight_through_a_10_nm_film_percent": 29, "width_of_hyperbolic_range_eV": 0.0, "absorption_of_a_small_sphere_in_water_um2_per_um3": {"400 to 700 nm": 19, "700 to 1350 nm": 5.6}, "mean_interband_ε2_from_800_to_2500_nm": 25}, "structure": {"cell": {"a": 4.169, "c": 14.51}, "sites": [["La", "3a", 0, 0, 0], ["Ni", "6c", 0, 0, 0.1948], ["Ga", "3b", 0, 0, 0.5]], "relaxed_in": "r²SCAN", "starting_structure": "a calculated one from the Alexandria database"}, "ground_state": {"method": "r²SCAN", "program": "dft", "energy_above_hull_meV_per_atom": 3, "magnetic_order": "none"}, "notes_on_the_results": {"notes": ["The free electrons' plasma energy is 4.84 eV (5.3 across c and 3.8 along c). The plasmon is given for light polarised across c, where the crystal conducts best. That polarisation's ε₁ first rises through zero at 7.16 eV, but with an ε₂ of 3.6 that is too damped to count as a plasmon. With such a loss a zero counts only if its width is under a fifth of its energy, and this one's width is 2.87 eV. The lowest zero that is sharp, or has little loss, is the plasmon at 12.66 eV.", "Up to 8 eV, the mean ε₂ of the transitions between bands has a local peak of 5.8 at 6.5 eV. For light polarised across c, the ε₂ of the transitions between bands is already over 1 at 0.3 eV, the lowest energy that is looked at, so no onset is given. A clear window, in which it stays under 1 just above the plasmon, is looked for only where the plasmon lies under 5 eV.", "At 633 nm, by axis, ε is −7.5 + 17i across c and 1.7 + 17i along c. Depending on the polarisation, it reflects 61% across c and 49% along c, a contrast of 12 points.", "The absorption of a small sphere of it in water has no strong, clear peak between 0.5 and 5 eV, but rises to 77 μm² per μm³ by 5 eV. The sphere's plasmon needs ε₁ near −3.5 and a small ε₂.", "From 1.83 eV to 2.75 eV, ε₁ is negative for one polarisation and positive for another, and that is the widest of several such stretches. But to count as hyperbolic it has to be larger in size than ε₂ in both, and no such range is 0.05 eV wide. Within that stretch it comes nearest at 2.40 eV, where ε is −4.4 + 12i across c and 2.6 + 16i along c."]}, "run_times": {"this_property": ["r²SCAN single point with independent-particle optics (4 atoms, 972 k-points, 44 empty bands, k·p interpolation between the k-points): 9.6 min on 4 vCPUs (AMD EPYC)."]}}